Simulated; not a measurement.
{"film": "amorphous InGaZnO₄ (cooled at 3 K/ps)", "defect": "one added Cl", "series": "Added Cl atoms in amorphous InGaZnO₄ (cooled at 3 K/ps), from site to site", "method": "Plane-wave PAW DFT in our DFT code, at the one k-point (¼, ¼, ¼) and at the film's own fixed lattice. r²SCAN found the structures, with the middle of a smooth cutoff at 330 eV in the searches and then at 540 eV. HSE06, DD-PBE0 and HISS are single points at those structures, at 510 eV. DD-PBE0 has 1/ε∞ = 0.275 of exact exchange, by the film's calculated ε∞, and HISS is a double range-separated hybrid. An even number of electrons was relaxed without spin, and then tested for a lower magnetic state in r²SCAN, but not in the hybrids. \"HSE06, relaxed\" is no single point, but has each structure converged again in HSE06. At each charge DFT relaxed starting structures about the site. Where a first round of those gave a form of the wanted sort, with an even number of electrons, a learned potential proposed more. The lowest form of that sort was taken, which needn't be the lowest in the cell. Where hops were searched, it then settled, step by step, into any lower minimum that it reaches with its charge kept, either over less than 0.2 eV or, if that minimum is no hop away, by a way no higher than its lowest hop. The film wasn't annealed about it. Only the ion Cl⁻ was searched, between the film's atoms or in the place of an O that it pushes out. The first starts lay within about 3.5 Å of the chosen O, and were followed wherever they relaxed to. A formation energy has the Fermi level at the same method's conduction edge, counts Cl from ½Cl₂ at rest, and has Kumagai and Oba's correction for a charge's images. The edges are from a 2×2×2 mesh through Γ. Electrons that spread over more than a quarter of the atoms are the band's, and give no value. Atoms' charges and spins, lengths and harmonic wavenumbers are r²SCAN's, the last with all but the defect's own atoms held. A free energy adds the ideal gases, those atoms' modes and an O₂'s spin states, less the chosen O's three modes for each O of the film that those atoms include or replace, and no other change in the film's vibrations or edges. To see whether the glass itself had relaxed, each of r²SCAN's forms was undone and relaxed, which can miss a gain. A form one hop away wasn't, and may include one. It's the end of a hop that was recorded, and others may end lower. In, Ga and Zn count as bonded to O, F or N within 2.65, 2.35 and 2.5 Å, and to Cl within 0.35 more. Two anions are bonded within 2.1 Å, or 2.3 with Cl. A metal's count of O leaves out an added O₂. Its bond to O is broken or made if it passes that length by 0.15 Å on both sides. Coordinates are in Å from the middle of the defect's anions, or from the O that has most of a lone hole, as are a form's distances to the chosen site and to other forms. The film's change leaves out any atom that is added or taken out, with its bonds.", "film's_making": "The film is modelled by 8 cubic, periodic and stoichiometric cells of 168 atoms, with no surface and no hydrogen of their own. A learned potential cooled each from a melt, at 3 K/ps from 1,900 to 700 K, at no pressure. r²SCAN relaxed the cells to zero pressure, though a cube keeps a shear stress of about 1 GPa, and aged them: it put a vacancy (neutral, and +2) or a proton at each O, or a hydride beside each metal atom, relaxed, undid that and relaxed again, and kept any form that was over 0.04 eV lower with no O–O or metal–metal bond. A wider search can still find lower ones. A sputtered or ALD film isn't made so, and its structure may differ.", "known_errors": "At 30 sites of ten such defects in three compositions, r²SCAN's search was repeated with up to twice the starts and other random shakes. Of their 55 forms, 51 kept their energy within 0.05 eV. The other four differed by 0.3 to 0.5 eV (20 to 35% of r²SCAN's mean gap), two each way, so a search can miss a lower form. In cells four times as large, relaxed again in r²SCAN at the lower cutoff and with no new search, 55 formation energies moved by 0.13 eV, and 39 levels by 0.12 (root mean squares; both about 9% of that gap). Those of charged added O, of two holes and of two trapped electrons moved by up to 0.5. At the same structures, 16 r²SCAN levels differed in VASP by 0.04 eV, and 47 formation energies by 0.08 (root mean squares; 3 and 6% of that gap).", "lab_check": "No energy or level of this defect in an amorphous film was compared with a measurement, so those and their trends with composition are unchecked. In crystals, the enthalpies of making ZnCl₂, GaCl₃ and InCl₃ from their metals' oxides and Cl₂, with O₂ given off, were compared with measured ones, at 298 K and with r²SCAN's harmonic modes. HSE06's were 0.06 eV off for each Cl (a root mean square; 25% of these small enthalpies), within our bar of 0.2 eV, r²SCAN's 28%, DD-PBE0's 24% and HISS's 9%. HSE06's changes between metals were off by 12% of the measured changes, within our bar of 50%. None has dispersion, which would lower these open crystals, so errors may cancel there. HSE06's gap of amorphous InGaZnO₄ is 21% under measured ones, and DD-PBE0's and HISS's are 8 to 9% over.", "cell": {"atoms": "In24 Ga24 Zn24 O96", "side_Å": 12.76, "film's_density_g/cm³": 5.88}, "site": "cell 4, site 88, an O that was chosen at random, apart from its cell's others", "cell's_gap_eV": {"r²SCAN": 1.55, "HSE06": 2.65, "DD-PBE0": 3.59, "HISS": 3.59, "HSE06, relaxed": 2.69}, "calculated_static_permittivity_in_the_correction": 12.8, "charges": [{"charge": "−1", "starting_structures": "45", "it_is": "a chloride ion", "its_anions": [{"atom": "Cl", "its_metals_(and_how_many_O_each_has)": "Zn at 2.47 Å (4 O), Zn at 2.59 Å (4 O), Zn at 2.83 Å (4 O)", "Bader_charge_e": -0.7}], "from_the_chosen_site_Å": 6.04, "film's_change": {"furthest_move": "O by 1.32 Å", "move_over_0.5_Å": "2 O, 2 Ga and 1 Zn", "bonds_broken": "3 Ga–O and 1 Zn–O", "bonds_made": "3 Ga–O and 1 Zn–O"}, "atoms_within_3.5_Å_xyz": "Cl 0.00 0.00 0.00; Zn -1.57 0.32 -1.88; Zn 0.73 2.37 0.74; Zn 2.81 0.11 -0.27; Zn -0.83 0.47 2.78; O 2.22 1.91 -0.34; Zn 1.31 -1.88 1.92; O -0.12 -0.54 -2.99; O -0.35 -1.39 2.74; O -1.88 1.77 1.75; O -2.61 -1.27 -1.33; O 2.91 -0.90 1.37; Ga 1.32 0.61 -3.08; O 0.53 1.98 2.74; O 0.93 -3.26 0.48; Zn -0.15 -2.43 -2.46", "its_own_atoms'_wavenumbers_cm⁻¹": [203, 169, 125], "formation_energy_eV": {"r²SCAN": -0.9, "HSE06": -0.71, "DD-PBE0": -1.15, "HISS": -1.26, "HSE06, relaxed": -0.73}, "of_which_the_images'_correction_in_r²SCAN_eV": 0.08, "to_add_for_a_free_energy_eV": {"against": "1 bar of Cl₂", "100 °C": 0.32}}], "notes": ["At charge −1, this is the form into which it settled while its hops were searched, 0.46 eV under the first search's lowest in r²SCAN.", "At charge −1, the film doesn't go back once the defect is undone, but in r²SCAN stays 0.16 eV over where it began."], "note_on_the_runs": "A run of rough relaxations has up to four, with the time of all and the steps of the longest.", "run_times": ["rough r²SCAN relaxations of a search, in our DFT code, 14 runs (168 to 169 atoms): 92 to 1,037 s each on 4 vCPUs (AMD EPYC, Intel Xeon).", "relaxations with a learned potential, and not DFT (169 atoms): 7 s on one shared H100.", "r²SCAN relaxation and single point, in our DFT code, 4 runs (168 to 169 atoms): 142 to 232 s each on 8 vCPUs (AMD EPYC, AMD EPYC 9755).", "single points in HSE06, DD-PBE0, HISS, with the search for lower states, in our DFT code, 2 runs (169 atoms): 40 to 42 s each on one H100.", "HSE06 relaxation and single point, in our DFT code, 2 runs (169 atoms): 22 to 27 s each on one H100.", "r²SCAN force constants by finite differences, in our DFT code, 3 runs (168 to 169 atoms): 165 to 228 s each on 8 vCPUs (AMD EPYC, AMD EPYC 9755).", "the molecule Cl₂ in each method, with its modes, in our DFT code (2 atoms): 314 s on 8 vCPUs (Intel Xeon).", "rough r²SCAN relaxations of a search, in our DFT code (168 atoms): 49 s on 8 vCPUs (AMD EPYC).", "single points in HSE06, DD-PBE0, HISS, with the search for lower states, in our DFT code (168 atoms): 43 s on one H200.", "HSE06 relaxation and single point, in our DFT code (168 atoms): 19 s on one H200.", "single points in r²SCAN, HSE06, DD-PBE0, HISS, with the search for lower states, in our DFT code (168 atoms): 173 s on one H200.", "single points in HSE06, with the search for lower states, in our DFT code (168 atoms): 38 s on one H200."]}